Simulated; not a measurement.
{"formula": "Pd7InGe2", "space_group": "I4/mmm", "property": "Bader charges", "method": {"name": "r²SCAN, with Bader's analysis of the density", "program": "our DFT code", "known_error": "In our tests on over 100 crystals, our DFT code's and VASP's mean charges of an element differed by 0.01 e in the median, and by about 0.3 e at most, in perchlorates, where our DFT code's match a calculation with all the electrons."}, "notes": ["Sites are numbered by element in the order of the structure's list, and are given only where an element's atoms differ by 0.05 e or more.", "A Bader charge is not an oxidation state: in a salt it's usually smaller, and in an alloy it also counts how the atoms share the space.", "Our own script averages the atoms' charges, and gives any maximum of the density on a bond between two like atoms of a non-metal or metalloid to those atoms.", "Electrons between the atoms, as in an electride, count as an atom's unless the density has a maximum there."], "values": {"mean_charges_e": {"Pd": -0.26, "In": 0.82, "Ge": 0.51}, "charges_of_unlike_sites_e": {"Pd1": -0.32, "Pd2": -0.21, "Pd3": -0.27}, "mean_basin_volumes_Å3": {"Pd": 17.3, "In": 15.0, "Ge": 12.8}}, "structure": {"cell": {"a": 4.037, "c": 19.862}, "sites": [["Pd", "2a", 0, 0, 0], ["Pd", "4d", 0, 0.5, 0.25], ["Pd", "8g", 0, 0.5, 0.1012], ["In", "2b", 0, 0, 0.5], ["Ge", "4e", 0, 0, 0.1733]], "relaxed_in": "r²SCAN", "starting_structure": "a calculated one from the Alexandria database"}, "ground_state": {"method": "r²SCAN", "program": "our DFT code", "energy_above_hull_meV_per_atom": 15, "magnetic_order": "none"}, "run_times": {"this_property": ["Our DFT code, r²SCAN single point with Bader charges (10 atoms, 576 k-points): 30 s on 4 vCPUs (AMD EPYC)."]}}